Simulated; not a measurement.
{"formula": "SnBr2", "space_group": "P6_3/m", "property": "refractive index and optical absorption", "method": {"name": "r²SCAN+rVV10 by independent particles, moved to HSE06's gap, without excitons, local fields, phonons or spin–orbit coupling", "program": "dft", "known_error": "In our tests on 54 crystals with direct gaps over 1.2 eV, it missed the refractive index measured below the gap by 3% on average, while Abbe numbers were about a quarter too high, and absorption near the edge was often only half the measured."}, "notes": ["Local fields would lower the index and the absorption most for light polarised perpendicular to its chains.", "The onsets share the error of HSE06's gap. In our tests on 31 oxides and halides of Zn, Cd, Ga, In, Ge, Sn or Sb, HSE06's gap was nearly always narrower than the measured one, by 0.55 eV on average.", "The remaining notes are on the crystal's structure and ground state.", "The gap of a halide in r²SCAN+rVV10 is typically 25 to 35% too narrow, by our tests."], "caution": "Some of these results are doubtful; see the notes after them.", "values": {"refractive_index_at_long_wavelengths": 2.35, "electronic_permittivity": 5.5, "refractive_index_at_589_nm": 2.49, "refractive_index_at_589_nm_by_polarisation": {"across c": 2.45, "along c": 2.58}, "birefringence_at_long_wavelengths": 0.107, "birefringence_at_589_nm": 0.126, "abbe_number": 12, "onset_of_direct_absorption_at_1_per_μm_eV": 3.34, "onset_above_band_gap_eV": 0.15, "onset_of_direct_absorption_at_10_per_μm_eV": 3.83, "direct_absorption_at_589_nm_per_μm": 0, "efficiency_of_an_ideal_solar_cell_0.5_μm_thick_by_direct_absorption_percent": 2.0}, "structure": {"cell": {"a": 12.351, "c": 4.326}, "sites": [["Sn", "6h", 0.1061, 0.4138, 0.25], ["Br", "6h", 0.2417, 0.2344, 0.25], ["Br", "6h", 0.5177, 0.1358, 0.25]], "relaxed_in": "r²SCAN+rVV10", "starting_structure": "a calculated one from the Materials Project"}, "ground_state": {"method": "r²SCAN+rVV10", "program": "dft", "energy_above_hull_meV_per_atom": 0, "magnetic_order": "none"}, "notes_on_the_results": {"notes": ["Every transition is moved up by 0.47 eV, which makes the least direct gap 3.19 eV, as in HSE06. That is also its band gap.", "The transition across r²SCAN+rVV10's least direct gap, at M, is forbidden or nearly so: its Kane energy 2|p|²/m is under 0.01 eV. The first transition at that point whose mean Kane energy is 1 eV or more lies 0.16 eV higher.", "Some polarisation reaches 1 per μm at 3.33 eV, and at 3.50 eV all of them do, a spread of 0.17 eV. By axis, it is first reached at 3.33 eV across c and 3.50 eV along c.", "Up to 10 eV, the mean ε₂, smoothed, has a peak of 13 at 5.3 eV.", "Sunlight (AM1.5G) offers 1.1 mA/cm² above the band gap of 3.19 eV, of which a film 500 nm thick on a mirror, with no reflection at its front, absorbs 0.8. With only the radiative loss of a perfect absorber with that gap, a film's efficiency would be 2.0%.", "Spin–orbit coupling, which is left out, narrows the least direct gap by 0.08 eV, and may move the onsets by as much."]}, "run_times": {"this_property": ["HSE06 single point with band energies (18 atoms, 24 k-points, bands at 2 k-points): 41 s on 32 vCPUs (AMD EPYC).", "r²SCAN+rVV10 single point with independent-particle optics, 2 runs (18 atoms, 63 k-points): 38 s (1 k-point for the optics, 41 empty bands) and 14 min (99 empty bands) on 4 vCPUs (AMD EPYC).", "Together these used 80 vCPU-minutes."]}}